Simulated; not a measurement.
{"formula": "Nb2Co3Ir3", "space_group": "Pmmm", "property": "magnetic ground state among collinear orders", "method": {"name": "r²SCAN", "program": "dft", "known_error": "On metals of V to Ni other than oxides and halides in our tests, it told rightly whether a magnet has a net moment or is an antiferromagnet in 82 of 96, made strong magnets' net moments 14% too large on average, and gave moments to 13 of 22 that have no magnetic order. Its competing phases and elements may have used any of our builds. Put on one zero, their energies agreed within 0.13 meV per atom in nine of ten, but about one magnetic run in fifty ended in another state."}, "notes": ["The moments are spins alone, and a site's is that within a sphere whose radius is about 0.4 of its atom's shortest bond.", "A label such as Co1 counts that element's sites, in the structure's order.", "The values with spin–orbit coupling rest on a further run, with no atom moved and the spins started along c. All the others leave it out.", "r²SCAN puts the magnetic metals Cr, Fe and Co too low in energy beside many of their compounds, so one that has been made can seem unstable, most of all where that element is among its competing phases.", "Plain r²SCAN's moments in the antiferromagnetic metals that we tested were about right where the measured ones are large, but 1 to 2 μB too high where those are about 2 μB or less. Plain r²SCAN also gives moments, small or large, to many metals that have no magnetic order."], "caution": "Some of these results are doubtful; see the notes after them.", "values": {"magnetic_order": "antiferromagnetic", "kind_of_order_is_decided_in_this_method": true, "net_moment_μB_per_formula_unit": 0.0, "site_moments_μB": {"Co1": [0.84, -0.84], "Co2": [1.39, -1.39], "Co3": [1.48, -1.48]}, "with_spin_orbit": {"sizes_of_spin_moments_μB": {"Co": {"from": 0.83, "to": 1.47}}}, "without_it_on_the_same_k_points": {"sizes_of_spin_moments_μB": {"Co": {"from": 0.82, "to": 1.5}}}, "list_of_orders": [{"order": "spins opposed in half of the Co1–Co2 pairs at 2.68 Å, all of the Co1–Co1 pairs at 3.76 Å, none of the Co2–Co3 pairs at 3.77 Å and none of the Co1–Co1 pairs at 3.81 Å", "energy_meV_per_magnetic_atom": -13.3}, {"order": "the ground state's order (spins opposed in half of the Co1–Co2 pairs at 2.68 Å, none of the Co1–Co1 pairs at 3.76 Å, all of the Co2–Co3 pairs at 3.77 Å and all of the Co1–Co1 pairs at 3.81 Å)", "energy_meV_per_magnetic_atom": -11.9}, {"order": "spins opposed in none of the Co1–Co2 pairs at 2.68 Å, none of the Co1–Co1 pairs at 3.76 Å, half of the Co2–Co3 pairs at 3.77 Å and none of the Co1–Co1 pairs at 3.81 Å", "energy_meV_per_magnetic_atom": -5.2}, {"order": "parallel spins", "energy_meV_per_magnetic_atom": 0}, {"order": "spins opposed in all of the Co1–Co2 pairs at 2.68 Å, none of the Co1–Co1 pairs at 3.76 Å, all of the Co2–Co3 pairs at 3.77 Å and none of the Co1–Co1 pairs at 3.81 Å", "energy_meV_per_magnetic_atom": 1.6}]}, "structure": {"cell": {"a": 3.737, "b": 3.845, "c": 7.565}, "sites": [["Nb", "2q", 0, 0, 0.2416], ["Co", "1b", 0.5, 0, 0], ["Co", "1e", 0, 0.5, 0], ["Co", "1g", 0, 0.5, 0.5], ["Ir", "1d", 0.5, 0, 0.5], ["Ir", "2t", 0.5, 0.5, 0.2412]], "relaxed_in": "r²SCAN", "starting_structure": "a calculated one from the Alexandria database"}, "ground_state": {"method": "r²SCAN", "program": "dft", "energy_above_hull_meV_per_atom": 43}, "notes_on_the_results": {"notes": ["By their coarse meshes of k-points, the list's energies can be several meV off.", "Spins are opposed in half of the Co1–Co2 pairs at 2.68 Å and in none of the Co1–Co1 pairs at 3.74 Å. The spins form (012) layers 1.3 Å apart, two up and two down.", "This is the lowest state found from 16 collinear starts. The list's distances and energies, per Co, are from rougher runs with fewer k-points, on the structure relaxed from parallel spins. With the two compared states relaxed and with the full k-points, this state lies 16.9 meV per Co below parallel spins. The order that is lowest in the list has no final run to set against this one, so the pattern of the opposed spins is in doubt. The list leaves out further states, from −4.0 up.", "In its magnetic order, a distortion shifts atoms by up to 0.02 Å, which is averaged out in the structure that is given."]}}